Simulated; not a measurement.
{"formula": "VFe4Zn", "space_group": "F-43m", "property": "electric field gradients and quadrupole couplings", "method": {"name": "r²SCAN", "program": "dft", "known_error": "In our tests on 74 crystals, none a known magnet or with a U, 83 quadrupole couplings lay typically 10% from the measured ones, but small ones can be far off, and in four salts with nearly degenerate d orbitals Fe's Mössbauer splittings were mostly 1.6 to 3 times too large."}, "notes": ["The gradients are for atoms at rest. Vzz is the tensor's principal value of largest size.", "The gradients are those of the magnetic state, whose order, uneven filling of the orbitals or slight distortion can give a site a gradient or an asymmetry that the structure's symmetry forbids. Where it makes a site's atoms differ, the largest is given.", "The remaining notes are on the crystal's structure and ground state.", "r²SCAN puts the magnetic metals Cr, Fe and Co too low in energy beside many of their compounds, so one that has been made can seem unstable, most of all where that element is among its competing phases.", "r²SCAN can give a metal moments that are too large, or that the real one lacks, and can choose the wrong order."], "values": {"sites": {"V": {"Vzz_1e21_V_per_m2": 0.0}, "Fe": {"Vzz_1e21_V_per_m2": -10.4, "asymmetry": 0.0, "Vzz_axis": "along ⟨111⟩"}, "Zn": {"Vzz_1e21_V_per_m2": 0.0}}}, "structure": {"cell": {"a": 6.729}, "sites": [["V", "4a", 0, 0, 0], ["Fe", "16e", 0.6242, 0.6242, 0.6242], ["Zn", "4c", 0.25, 0.25, 0.25]], "relaxed_in": "r²SCAN", "starting_structure": "a calculated one from the Alexandria database"}, "ground_state": {"method": "r²SCAN", "program": "dft", "energy_above_hull_meV_per_atom": 114, "magnetic_order": "ferrimagnetic"}, "notes_on_the_results": {"notes": ["Among the atoms of Fe, Vzz lies along 4 different directions.", "By Löwdin's projections, Fe's d orbitals hold 6.85 electrons, and dxy + dx²−y² − (dxz + dyz)/2 − dz² is −0.21, with z along the axis of Vzz. These counts move charge from anions to cations, so they compare only between sites with like neighbours, and to about 0.03 electron. A positive imbalance makes Vzz more positive, but uneven p orbitals, which aren't counted, often outweigh it."]}, "run_times": {"this_property": ["r²SCAN single point with electric field gradients, 2 runs (6 atoms, spin-polarised): 61 s (14×14×14 k-mesh) and 96 s (17×17×17 k-mesh) on 4 vCPUs (AMD EPYC).", "r²SCAN single point (6 atoms, 11×11×11 k-mesh, spin-polarised): 39 s on 4 vCPUs (AMD EPYC).", "Together these used 13 vCPU-minutes."]}}